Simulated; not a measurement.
{"formula": "SrMg3Sn2", "space_group": "C2/m", "property": "optical response and colour of a metal", "method": {"name": "r²SCAN", "program": "dft", "known_error": "In our tests on 21 metals, its reflectance near 633 nm missed the measured one by 4 percentage points in the median, but by 19 to 28 in copper, TiN and AuAl₂, and in an earlier test by 38 in VN."}, "notes": ["The spectrum is that of independent particles, without local fields or spin–orbit coupling. The free electrons' damping isn't calculated, but taken as 0.1 eV. The transitions between bands are smeared by 0.1 eV, and their lifetimes, which would smooth peaks and dips, are left out.", "A reflectance is a flat surface's at normal incidence, and the colour is that of its mirror reflection in daylight. They and ε are means over polarisations. The film is free-standing and has that mean ε, and the sunlight is AM1.5G. The sphere is far smaller than the wavelength, and a value for a range is a mean over photon energy.", "The lowest plasmon is taken as the first energy at which ε₁ rises through zero with an ε₂ under 2, or under 5 if that zero is sharp. The strongest peak of energy loss can lie far higher. Over 8 eV ε₁ often grazes zero, so the plasmon can be many eV wide, and another zero could have counted. Its energy hasn't been tested against measurement."], "structure": {"cell": {"a": 18.131, "b": 4.645, "c": 8.779, "beta": 116.81}, "sites": [["Sr", "4i", 0.1422, 0, 0.0571], ["Mg", "4i", 0.0468, 0, 0.3879], ["Mg", "4i", 0.3161, 0, 0.5473], ["Mg", "4i", 0.4058, 0, 0.3304], ["Sn", "4i", 0.2051, 0, 0.7046], ["Sn", "4i", 0.4863, 0, 0.8231]], "relaxed_in": "r²SCAN", "starting_structure": "a calculated one from the Alexandria database"}, "values": {"unscreened_plasma_energy_of_free_electrons_eV": 2.18, "least_unscreened_plasma_energy_over_polarisations_eV": 1.49, "polarisation_of_plasmon_and_onset": "in the direction in which the crystal conducts best", "lowest_plasmon_eV": 11.54, "interband_onset_eV": null, "reflectance_percent": {"450 nm": 58, "550 nm": 56, "633 nm": 55, "650 nm": 54}, "permittivity_at_633_nm": {"ε1": 11, "ε2": 27}, "interband_ε2": {"0.5 eV": 18, "0.75 eV": 18, "1 eV": 16, "1.25 eV": 18, "1.5 eV": 22, "2 eV": 28, "3 eV": 19, "5 eV": 3.6}, "colour_CIELAB": {"L*": 80, "a*": 1, "b*": -2, "C*": 2}, "sunlight_absorbed_by_an_opaque_piece_percent": 47, "daylight_through_a_10_nm_film_percent": 17, "width_of_hyperbolic_range_eV": 0.0, "absorption_of_a_small_sphere_in_water_um2_per_um3": {"400 to 700 nm": 11, "700 to 1350 nm": 3.4}, "mean_interband_ε2_from_800_to_2500_nm": 19}, "ground_state": {"method": "r²SCAN", "program": "dft", "energy_above_hull_meV_per_atom": 51, "magnetic_order": "none"}, "notes_on_the_results": {"notes": ["The free electrons' plasma energy is 2.18 eV (2.8 along c, 2.0 along b and 1.5 perpendicular to the bc plane). The plasmon is given for light polarised in the direction in which the crystal conducts best. That polarisation's ε₁ first rises through zero at 0.45 eV, but with an ε₂ of 38 that is too damped to count as a plasmon. The lowest zero that is sharp, or has little loss, is the plasmon at 11.54 eV.", "Up to 8 eV, the mean ε₂ of the transitions between bands has a local peak of 28 at 2.0 eV. For light polarised in the direction in which the crystal conducts best, the ε₂ of the transitions between bands is already over 1 at 0.3 eV, the lowest energy that is looked at, so no onset is given. A clear window, in which it stays under 1 just above the plasmon, is looked for only where the plasmon lies under 5 eV.", "At 633 nm, depending on the polarisation, the reflectance runs from 52 to 59%, a contrast of 7 points.", "The absorption of a small sphere of it in water has no strong, clear peak between 0.5 and 5 eV, but rises to 117 μm² per μm³ by 5 eV. The sphere's plasmon needs ε₁ near −3.5 and a small ε₂.", "From 2.02 eV to 2.67 eV, ε₁ is negative for one polarisation and positive for another, and that is the widest of several such stretches. But to count as hyperbolic it has to be larger in size than ε₂ in both, and no such range is 0.05 eV wide. Within that stretch it comes nearest at 2.49 eV, where ε is −3.5 + 23i at 18° from c and 3.5 + 24i at 45° from a.", "The remaining notes are on the crystal's structure and ground state.", "Another structure of this formula, one from Alexandria in space group C2/m too but with its atoms arranged differently, lies 16 meV per atom below the crystal."]}, "run_times": {"this_property": ["r²SCAN single point with independent-particle optics (12 atoms, 200 k-points, 100-point k-mesh for the optics, 169 bands, k·p interpolation between the k-points): 54 s on 16 vCPUs (Intel Xeon)."]}}